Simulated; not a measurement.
{"subject": "a clean grain boundary", "material": "Rh (fcc)", "boundary": "Σ9 (11 11 -1)/(-1-11)[1-10] asymmetric tilt boundary", "method": "Plane-wave PAW DFT in our DFT code, at 0 K, without vibrations or spin–orbit coupling. The cell is a periodic bicrystal of 143 atoms, with two equivalent boundaries about 18 Å apart. r²SCAN relaxed its atoms (to 0.01 eV/Å, from a shaken start in place of the program's test for saddles) and its third vector, with the other two held at r²SCAN's bulk lattice. The boundary's energy is the bicrystal's excess over the perfect crystal, on the same k-points in the plane. The work of separation is the energy to part one boundary into two faces in the same repeat, so it has no plastic work and no larger reconstruction. The faces are as the cut leaves them, and may keep part of the boundary. r²SCAN relaxed the faces on a coarser mesh, and their energy is on the bicrystal's. The values in PBEsol and RPBE are single points on r²SCAN's structures, scaled evenly to each method's own bulk volume. The bicrystal's mesh has 64 k-points, a Gaussian smearing of 0.15 eV is extrapolated to none, and the smooth cutoff's middle is 450 eV in r²SCAN, 450 eV in PBEsol and 450 eV in RPBE. The search for lower electronic states was on for these energies.", "search": "Potentials only proposed the structures. 2,120 trials, many with annealing, varied the grains' slide and the boundary's number of atoms, in one coincidence cell alone. Most ran on the learned potential NEP89, and the learned potential PET-MAD ranked the best. The first two searches, which were independent, ended on the same energy. r²SCAN relaxed 4 candidates, and this is the lowest that ended soundly, or the simplest within 0.003 J/m² plus 0.7% of it. The cut is the weakest that the potential found among 85 flat and wavy ones.", "lab_check": "This sort missed its lab check, of clean boundaries in metals. The median of three of our higher-energy boundaries stood for a polycrystal. The energies were measured hot, and ours are at 0 K. Works of separation are unchecked.", "our_tests": "These are of samples from all our crystals. Of 62 boundaries searched again, about three times as long and from other seeds, 4 fell by 3 to 5% in energy and no other by over 1%. In 30, grains 1.7 times as thick changed the energy by 1.3% on average (at most 6.5%), and the excess volume by 0.03 Å (10% of its mean). Relaxing 13 again, with no symmetry and the program's own tolerances and test for saddles, left 12 within 0.5%, while one grain of the other transformed. On six, VASP's r²SCAN was within 3% of our DFT code's in the work of separation, and in the energy within 4%, or 0.003 J/m² for a twin of 0.02.", "geometry": {"disorientation_deg": 38.9, "lower_grain's_directions": {"x": "[1-10]", "y": "[-1 -1 -22]"}, "r²SCAN_lattice_constants_A": [3.801, 3.801, 3.801], "in_series": ["the misorientation of the (114) twin, on other planes through [1-10], at 74.2° (the plane's inclination to (114))"]}, "boundary_energy_J_m2": {"r²SCAN": 1.311, "PBEsol": 1.461, "RPBE": 1.182}, "work_of_separation_J_m2": {"r²SCAN": 3.58, "PBEsol": 3.87, "RPBE": 2.79}, "agreement": "The methods agree on the sign of the boundary's energy, and span 21% of r²SCAN's value. The methods agree on the sign of the work of separation, and span 30% of r²SCAN's value.", "r²SCAN_plain_faces": {"about": "r²SCAN relaxed the perfect crystal's slab, 14 Å thick or more and in its smallest repeat, at the flat cut on this plane that the potential found weakest. Where the grains' planes differ, it's the mean of their two slabs. The work to those faces is the work of that cleaving less the boundary's energy.", "work_of_cleaving_the_perfect_crystal_J_m2": 4.88, "work_of_separation_to_those_faces_J_m2": 3.57}, "r²SCAN_form": {"about": "A bond joins atoms within 3.24 Å. An atom is disturbed if its nearest shells, of twelve or more atoms, lie, as a root mean square, over a tenth of the shortest bond from their places in either grain. A hole's radius is the distance from its middle to the nearest nucleus. Counts are for one boundary.", "excess_volume_A3_per_A2": 0.29, "repeat_in_coincidence_cells": 1, "repeat's_area_A2": 56.3, "the_boundary's_plane_is": "no mirror or glide plane", "disturbed_atoms_per_nm2": 35.5, "net_bonds_missing_per_nm2": 21.3, "bonds_cut_in_separation_per_nm2": 44.4, "shortest_distances_A": {"bicrystal": {"Rh–Rh": 2.34}, "bulk": {"Rh–Rh": 2.69}}, "roomiest_hole's_radius_A": {"bicrystal": 2.09, "bulk": 1.9}}, "r²SCAN_sites": {"about": "The 12 most disturbed of the boundary's unlike sites, and then the bulk's.", "columns": ["element", "height_over_the_boundary_A", "in_each_repeat", "bonds", "shortest_bond_A", "mean_bond_A", "voronoi_volume_A3", "bader_charge_e"], "rows": [["Rh", 0.18, 1, 11, 2.58, 2.74, 15.2, -0.01], ["Rh", -1.88, 1, 10, 2.58, 2.65, 14.5, -0.02], ["Rh", 0.05, 1, 12, 2.66, 2.76, 15.0, -0.03], ["Rh", 0.31, 1, 10, 2.52, 2.63, 14.1, -0.03], ["Rh", 0.29, 1, 10, 2.45, 2.62, 13.9, -0.03], ["Rh", 0.24, 1, 11, 2.6, 2.67, 14.3, -0.02], ["Rh", 2.36, 1, 11, 2.63, 2.69, 14.5, -0.02], ["Rh", -1.99, 1, 12, 2.65, 2.74, 14.7, -0.03], ["Rh", 0.4, 1, 10, 2.34, 2.63, 14.1, 0.01], ["Rh", 2.34, 1, 11, 2.52, 2.72, 15.1, 0.0], ["Rh", -0.85, 1, 10, 2.45, 2.66, 14.8, 0.02], ["Rh", 0.16, 1, 11, 2.58, 2.71, 15.0, 0.01], ["Rh", "bulk", null, 12, 2.69, 2.69, 13.7, 0.0]]}, "r²SCAN_other_forms": [{"repeat_in_coincidence_cells": 1, "boundary_energy_J_m2": 1.347, "excess_volume_A3_per_A2": 0.32}, {"repeat_in_coincidence_cells": 1, "boundary_energy_J_m2": 1.359, "excess_volume_A3_per_A2": 0.3}], "r²SCAN_structure": {"about": "The relaxed bicrystal, in Cartesian Å. One boundary lies at z = 17.72, and the other at about 0.", "cell": [[2.687, 0.0, 0.0], [1.344, 20.947, 0.0], [0.0, -7.108, 35.437]], "atoms": ["Rh 2.69 8.26 0.02", "Rh 1.34 19.11 0.04", "Rh 2.69 12.06 0.15", "Rh 1.34 2.54 1.05", "Rh 1.34 6.29 1.24", "Rh 1.34 10.09 1.43", "Rh 1.34 13.68 1.97", "Rh 1.34 17.53 2.08", "Rh 2.69 0.36 2.19", "Rh 2.69 4.30 2.50", "Rh 2.69 8.09 2.69", "Rh 2.69 11.75 3.03", "Rh 2.69 15.57 3.25", "Rh 2.69 19.38 3.45", "Rh 1.34 2.24 3.69", "Rh 1.34 6.08 3.94", "Rh 1.34 9.81 4.22", "Rh 1.34 13.61 4.54", "Rh 1.34 17.41 4.70", "Rh 2.69 0.26 4.89", "Rh 2.69 4.05 5.15", "Rh 2.69 7.84 5.42", "Rh 2.69 11.63 5.70", "Rh 2.69 15.44 5.95", "Rh 2.69 19.23 6.15", "Rh 1.34 2.07 6.37", "Rh 1.34 5.85 6.62", "Rh 1.34 9.65 6.89", "Rh 1.34 13.45 7.18", "Rh 1.34 17.25 7.39", "Rh 2.69 0.10 7.60", "Rh 2.69 3.86 7.84", "Rh 2.69 7.66 8.08", "Rh 2.69 11.47 8.37", "Rh 2.69 15.28 8.62", "Rh 2.69 19.06 8.83", "Rh 1.34 1.88 9.09", "Rh 1.34 5.67 9.30", "Rh 1.34 9.48 9.55", "Rh 1.34 13.29 9.83", "Rh 1.34 17.08 10.08", "Rh 2.69 -0.10 10.32", "Rh 2.69 3.69 10.53", "Rh 2.69 7.50 10.74", "Rh 2.69 11.30 11.03", "Rh 2.69 15.10 11.30", "Rh 1.34 -2.07 11.55", "Rh 1.34 1.71 11.77", "Rh 1.34 5.51 11.97", "Rh 1.34 9.32 12.22", "Rh 1.34 13.11 12.50", "Rh 1.34 16.90 12.77", "Rh 2.69 -0.26 13.02", "Rh 2.69 3.54 13.22", "Rh 2.69 7.33 13.38", "Rh 2.69 11.13 13.70", "Rh 2.69 14.86 13.97", "Rh 1.34 -2.24 14.23", "Rh 1.34 1.56 14.47", "Rh 1.34 5.38 14.67", "Rh 1.34 9.20 14.88", "Rh 1.34 12.86 15.23", "Rh 1.34 16.65 15.41", "Rh 2.69 -0.36 15.73", "Rh 2.69 3.41 15.84", "Rh 2.69 7.27 15.94", "Rh 2.69 10.85 16.49", "Rh 2.69 14.65 16.68", "Rh 1.34 -2.54 16.87", "Rh 1.34 8.89 17.77", "Rh 2.69 1.84 17.88", "Rh 1.34 12.69 17.90", "Rh 1.34 4.19 17.96", "Rh 1.34 -0.38 18.01", "Rh 1.34 16.50 18.03", "Rh 2.69 6.41 18.12", "Rh 1.34 10.44 19.93", "Rh 1.34 15.02 20.06", "Rh 2.69 8.13 20.07", "Rh 1.34 -3.51 20.08", "Rh 2.69 12.74 20.10", "Rh 1.34 1.12 20.13", "Rh 2.69 -1.22 20.13", "Rh 2.69 3.41 20.16", "Rh 1.34 5.73 20.21", "Rh 2.69 9.66 22.21", "Rh 2.69 14.29 22.25", "Rh 2.69 -4.33 22.27", "Rh 1.34 11.95 22.27", "Rh 1.34 7.32 22.29", "Rh 1.34 -2.01 22.30", "Rh 2.69 0.33 22.32", "Rh 1.34 2.65 22.34", "Rh 2.69 4.96 22.36", "Rh 1.34 8.88 24.43", "Rh 2.69 15.84 24.45", "Rh 2.69 11.20 24.46", "Rh 1.34 13.52 24.46", "Rh 2.69 -2.79 24.49", "Rh 2.69 6.53 24.49", "Rh 1.34 -0.46 24.50", "Rh 2.69 1.86 24.51", "Rh 1.34 4.19 24.54", "Rh 1.34 10.42 26.64", "Rh 2.69 12.75 26.65", "Rh 2.69 8.09 26.65", "Rh 1.34 15.07 26.66", "Rh 1.34 -3.55 26.68", "Rh 2.69 -1.23 26.70", "Rh 1.34 5.75 26.70", "Rh 1.34 1.09 26.71", "Rh 2.69 3.42 26.71", "Rh 2.69 9.65 28.82", "Rh 1.34 11.98 28.85", "Rh 2.69 14.30 28.85", "Rh 1.34 7.30 28.86", "Rh 2.69 -4.32 28.86", "Rh 2.69 0.32 28.90", "Rh 1.34 2.64 28.90", "Rh 1.34 -2.00 28.90", "Rh 2.69 4.96 28.92", "Rh 1.34 8.88 30.99", "Rh 2.69 11.19 31.02", "Rh 1.34 13.51 31.04", "Rh 1.34 -5.10 31.06", "Rh 2.69 6.52 31.07", "Rh 2.69 -2.77 31.09", "Rh 2.69 1.89 31.09", "Rh 1.34 -0.45 31.10", "Rh 1.34 4.18 31.14", "Rh 2.69 8.10 33.14", "Rh 1.34 10.43 33.20", "Rh 2.69 12.72 33.23", "Rh 2.69 -5.88 33.23", "Rh 1.34 1.10 33.25", "Rh 1.34 -3.59 33.27", "Rh 1.34 5.71 33.29", "Rh 2.69 -1.18 33.29", "Rh 2.69 3.40 33.42", "Rh 1.34 7.43 35.23", "Rh 2.69 -2.66 35.33", "Rh 1.34 -6.73 35.34", "Rh 2.69 9.65 35.40"]}, "notes_on_the_results": {"doubts": ["In r²SCAN the cleaved cell is spin-polarised."]}, "run_times": ["search for the boundary's low forms, on the learned potential NEP89 (in LAMMPS) and the learned potential PET-MAD, 2 runs: 1,415 to 1,520 s each on 16 vCPUs (AMD EPYC).", "r²SCAN relaxation of the bulk, in our DFT code (1 atoms): 15 s on 16 vCPUs (AMD EPYC).", "r²SCAN relaxation of one form of the boundary, with single points of it and of the perfect crystal, in our DFT code, 4 runs (143 to 155 atoms): 313 to 691 s each on 32 vCPUs (AMD EPYC, Intel Xeon).", "r²SCAN single points of the bicrystal and the perfect crystal, in our DFT code (143 atoms): 14,844 s on 32 vCPUs (Intel Xeon).", "search for the weakest cut, on the learned potential PET-MAD (143 atoms): 150 s on 16 vCPUs (AMD EPYC).", "r²SCAN relaxation and single point of the cleaved cell, in our DFT code, 2 runs (58 to 143 atoms): 213 to 1,160 s each on one H100.", "PBEsol relaxation of the bulk, in our DFT code (1 atoms): 12 s on 16 vCPUs (AMD EPYC).", "PBEsol single points of the bicrystal and the perfect crystal, in our DFT code (143 atoms): 118 s on one H100.", "PBEsol single point of the cleaved cell, in our DFT code (143 atoms): 83 s on one H100.", "RPBE relaxation of the bulk, in our DFT code (1 atoms): 13 s on 16 vCPUs (AMD EPYC).", "RPBE single points of the bicrystal and the perfect crystal, in our DFT code (143 atoms): 134 s on one H100.", "RPBE single point of the cleaved cell, in our DFT code (143 atoms): 115 s on one H100.", "r²SCAN single points of the bicrystal and the perfect crystal, in our DFT code, 2 runs (144 to 155 atoms): 255 to 266 s each on one H100.", "search for the perfect crystal's weakest flat cut, on the learned potential PET-MAD (58 atoms): 43 s on 8 vCPUs (AMD EPYC).", "r²SCAN relaxation and single point of the cleaved cell, in our DFT code (7 atoms): 267 s on 8 vCPUs (Intel Xeon)."]}